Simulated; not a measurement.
{"film": "amorphous InGaZnO₄", "defect": "two H in an oxygen vacancy", "method": "Plane-wave PAW DFT in VASP 6.6.1, with the potentials In_d, Ga_d_GW, Zn, O and H, at 450 eV, in a periodic amorphous cell of about 72 metal atoms, made self-consistent at the one k-point (¼, ¼, ¼). Each run begins with a rough one in PBEsol, which in a charged cell gives a BRMIX warning, as it starts from neutral atoms. Every run is a single point at a structure that r²SCAN relaxed in our DFT code, in a cell that a learned potential had quenched. A defect's structure is a minimum from a search about one site. It needn't be the lowest there, nor its charge the stable one. The cell has one defect for about 100 O, and a uniform background cancels any charge. Its O are matched to the perfect film's by the least movement, which also names any vacant site, and a distance from the defect is from the nearest of that site and its H. r²SCAN and LAK are meta-GGAs, and HSE06 is a screened hybrid. A quadrupole coupling, as NMR sees it, is C_Q = eQV_zz/h, where V_zz is the largest principal value in size of the electric field gradient at the nucleus, with the atoms at rest and no spin. η is that tensor's asymmetry, from 0 to 1, and near 1 the sign of C_Q means little. Q is 2.85783 for ²H, −25.58 for ¹⁷O, 772 for ¹¹⁵In, 107 for ⁷¹Ga and 122 for ⁶⁷Zn, in mb (Pyykkö, Mol. Phys. 116, 1328, 2018), the last good to 8%. The cores are frozen, so their polarisation is left out. The atoms described are any H, any hydroxyl's O, the nearest metal to any H on metal and, where electrons are trapped, the nearby metal or pair of metals whose spheres gain most s electrons in r²SCAN. Beside an H, those must also match the metals that hold the electrons in our DFT code. If that leaves no O or no metal, the most changed one is added, which is that within 4 Å whose 1s level the defect moves most, up or down. In, Ga and Zn count as bonded to O within 2.65, 2.35 and 2.5 Å, and to H within 2.45, 2.2 and 2.25, and H to O within 1.3.", "film's_making": "The film is modelled by 8 cubic, periodic and stoichiometric cells of 168 atoms, with no surface and no hydrogen of their own. A learned potential cooled each from a melt, at 10 K/ps from 1,900 to 700 K, at no pressure. r²SCAN relaxed the cells to zero pressure, though a cube keeps a shear stress of about 1 GPa, and aged them: it put a vacancy (neutral, and +2) or a proton at each O, or a hydride beside each metal atom, relaxed, undid that and relaxed again, and kept any form that was over 0.04 eV lower with no O–O or metal–metal bond. A wider search can still find lower ones. A sputtered or ALD film isn't made so, and its structure may differ.", "known_errors": "Against PySCF's r²SCAN with all electrons in 11 small molecules, the gradients at In, Ga and Zn were on average 10 to 12% too small with the usual potentials, and 2 to 4% with semicore ones, which free the next s and p shells. With either they were about 4% too small at O, and 3% too large at H. In four cells of amorphous InGaZnO₄, semicore potentials raised In's by 10%, Ga's by 9% and Zn's by 4%. No value here is corrected for that. In five defects' cells with the usual potentials, a cutoff of 600 eV or four k-points moved an element's in r²SCAN by under 1% on average. No larger cell was tried, and no second code has repeated a film.", "lab_check": "Against seven measured couplings of Zn, Ga and O in crystalline oxides and hydroxides, r²SCAN's median miss was 20%, which misses our bar of 15%, LAK's 20% and HSE06's 18%. r²SCAN's were 20 to 26% too small at three Ga, 43% at the one Zn, and up to 17% too large at three O. With semicore potentials, which we tried afterwards, its median miss was 18%. We found none at In or H, or in a film.", "series": "Quadrupole couplings: pairs of H in oxygen vacancies in amorphous InGaZnO₄", "cell": {"name": "cell 2, site 136", "atoms_with_no_defect": "In24 Ga24 Zn24 O96", "side_Å": 12.93, "film's_density_g/cm³": 5.84}, "charge": "0", "hydrogen_is": "two H on metals", "metals_about_the_vacant_site_in_the_perfect_film": "GaZn2", "atoms_within_4_Å_of_the_defect_or_described_below,_by_their_numbers_in_this_cell,_xyz_in_Å": "the vacant site: 1.04 0.46 -1.18; H 167: 0.00 0.00 0.00; H 168: 2.40 0.49 -0.97; Zn 71: 1.43 -0.74 -0.30; Zn 51: -1.29 1.03 -0.02; Zn 52: 3.61 1.42 -1.70; O 114: -0.92 1.77 1.79; O 165: 0.55 -2.35 -1.31; O 95: 4.16 0.86 1.24; O 138: -2.24 -0.48 -1.76; O 113: 2.98 -1.60 -2.88; O 121: 3.43 1.21 -3.60; O 152: 4.64 -1.50 -0.46; O 92: 2.19 -1.71 1.30; O 82: -2.96 0.10 0.82; Ga 35: 3.46 2.57 1.13; O 84: 4.29 2.99 -0.67; O 123: 1.71 3.08 0.68; O 72: 5.56 0.72 -1.59; Zn 49: -1.24 -1.97 -2.31; O 133: -2.03 2.24 -1.35; Ga 44: 5.51 0.06 0.17; Ga 32: 2.74 -0.38 -4.18; O 77: 0.96 -0.19 -4.55; Ga 25: -2.18 0.69 2.63; Zn 65: 0.69 2.63 2.37; Zn 59: 3.45 -0.55 2.32; Ga 43: 1.96 -2.99 -2.33; Ga 39: 1.16 -2.51 2.63; Zn 68: 4.78 -2.25 -2.22; O 160: -2.21 -3.10 -0.86; In 10: -0.37 -3.90 -0.03; O 101: -2.02 -1.11 3.17; O 122: -0.35 -3.37 2.00; In 15: -3.60 -1.56 -0.37; Ga 45: -2.90 1.03 -2.47", "about_this_form": ["This form is a minimum in r²SCAN, but not in HSE06. Relaxing it in HSE06 in our DFT code led to another structure, with a move of 0.7 Å. All values here, HSE06's included, are at r²SCAN's structure.", "The film doesn't go back once this defect is undone, so its changes include a lasting rearrangement."], "nuclei": [{"nucleus": "²H of atom 167", "is": "an H on metal", "neighbours_(and_how_many_O_each_metal_has)": "Zn at 1.63 Å (2 O), Zn at 1.65 Å (4 O); nearest O at 2.68 and 2.74 Å", "C_Q_MHz": {"r²SCAN": 0.102, "LAK": 0.105, "HSE06": 0.105}, "η": {"r²SCAN": 0.02, "LAK": 0.02, "HSE06": 0.02}}, {"nucleus": "²H of atom 168", "is": "an H on metal", "neighbours_(and_how_many_O_each_metal_has)": "Zn at 1.69 Å (3 O), Zn at 1.70 Å (2 O); nearest O at 2.85 and 2.89 Å", "C_Q_MHz": {"r²SCAN": 0.084, "LAK": 0.087, "HSE06": 0.088}, "η": {"r²SCAN": 0.01, "LAK": 0.02, "HSE06": 0.01}}, {"nucleus": "¹⁷O of atom 152", "is": "the most changed O within 4 Å", "neighbours_(and_how_many_O_each_metal_has)": "Ga at 1.85 Å (5 O), Ga at 1.89 Å (5 O), Zn at 1.92 Å (5 O)", "from_the_defect_Å": 3.03, "in_the_perfect_film": "Ga at 1.80 Å (4 O), Ga at 1.87 Å (4 O), Zn at 2.06 Å (4 O)", "moved_from_there_Å": 0.91, "in_the_perfect_film_in_r²SCAN": {"C_Q_MHz": 5.6, "η": 0.36}, "C_Q_MHz": {"r²SCAN": 5.23, "LAK": 4.93, "HSE06": 5.36}, "η": {"r²SCAN": 0.26, "LAK": 0.26, "HSE06": 0.28}}, {"nucleus": "⁶⁷Zn of atom 71", "is": "the nearest metal to an H on metal", "neighbours": "O at 2.02 and 2.09 Å; H at 1.63 and 1.70 Å; nearest metal Ga at 3.08 Å", "from_the_defect_Å": 1.54, "in_the_perfect_film": "O at 1.90, 1.93, 2.06 and 2.14 Å; nearest metal Ga at 3.03 Å", "moved_from_there_Å": 0.46, "in_the_perfect_film_in_r²SCAN": {"C_Q_MHz": -24.3, "η": 0.53}, "C_Q_MHz": {"r²SCAN": 13.8, "LAK": 14.0, "HSE06": 14.4}, "η": {"r²SCAN": 0.09, "LAK": 0.06, "HSE06": 0.1}}, {"nucleus": "⁶⁷Zn of atom 52", "is": "the nearest metal to an H on metal", "neighbours": "O at 1.92, 2.00 and 2.08 Å; H at 1.69 Å; nearest metal Ga at 2.99 Å", "from_the_defect_Å": 1.69, "in_the_perfect_film": "O at 1.89, 1.90, 2.04 and 2.12 Å; nearest metal In at 2.87 Å", "moved_from_there_Å": 1.05, "in_the_perfect_film_in_r²SCAN": {"C_Q_MHz": 40.2, "η": 0.78}, "C_Q_MHz": {"r²SCAN": 19.9, "LAK": 20.4, "HSE06": 20.6}, "η": {"r²SCAN": 0.57, "LAK": 0.55, "HSE06": 0.56}}], "other_atoms_within_4_Å": {"columns": "the atom (and its neighbours), its distance from the defect in Å, C_Q in MHz in the perfect film in r²SCAN, the same here in r²SCAN, LAK and HSE06, and η here in r²SCAN", "rows": ["Zn 51 (4 O and 1 H, was 4 O) 1.65 31.1 -16.1 -16.3 -16.5 0.92", "O 114 (GaZn2) 2.68 4.85 -4.07 -3.79 -4.26 0.86", "O 165 (InGaZn2) 2.74 -1.94 -1.45 -1.38 -1.56 0.49", "O 95 (Ga2Zn) 2.85 4.69 5.27 4.92 5.46 0.79", "O 138 (InGaZn2) 2.88 -3.08 3.87 3.69 4.01 0.90", "O 113 (Ga2Zn) 2.89 5.16 4.99 4.71 5.11 0.61", "O 121 (InGaZn) 2.91 4.87 5.16 4.68 5.40 0.21", "O 92 (GaZn2) 3.07 5.00 -2.46 -2.32 -2.61 0.42", "O 82 (InGaZn2, was InGaZn) 3.08 -4.81 2.99 2.81 3.13 0.93", "Ga 35 (5 O) 3.14 23.1 -13.4 -13.5 -13.9 0.63", "O 84 (InGaZn2) 3.15 3.68 4.56 4.31 4.68 0.75", "O 123 (Ga2Zn) 3.16 4.74 4.74 4.41 4.91 0.71", "O 72 (In2GaZn) 3.23 2.21 -1.59 -1.55 -1.67 0.77", "Zn 49 (4 O) 3.28 -23.4 -24.1 -24.3 -25.2 0.96", "O 133 (InGaZn) 3.31 5.10 4.74 4.38 4.94 0.52", "Ga 44 (5 O, was 4 O) 3.34 -15.5 -7.8 -7.9 -8.0 0.59", "Ga 32 (4 O) 3.34 16.0 6.1 6.2 6.5 0.60", "O 77 (GaZn2) 3.44 4.02 4.34 4.06 4.46 0.34", "Ga 25 (5 O) 3.48 10.5 -13.3 -13.3 -13.9 0.75", "Zn 65 (4 O) 3.60 -31.8 40.4 41.3 40.6 0.31", "Zn 59 (4 O) 3.61 19.7 26.0 26.6 26.3 0.47", "Ga 43 (4 O) 3.76 -11.5 7.2 7.2 7.6 0.69", "Ga 39 (4 O) 3.81 20.9 14.2 14.3 14.8 0.47", "Zn 68 (5 O, was 4 O) 3.83 43.2 -26.6 -27.1 -27.6 0.95", "O 160 (In3Zn) 3.90 2.10 2.09 1.91 2.27 0.23", "In 10 (6 O) 3.92 187 264 262 275 0.54", "O 101 (InGaZn) 3.92 4.61 5.15 4.82 5.34 0.78", "O 122 (In2Ga) 3.93 5.45 5.34 4.99 5.52 0.27", "In 15 (6 O, was 5 O) 3.95 -306 -150 -151 -160 0.04", "Ga 45 (4 O) 3.95 -15.2 -14.9 -14.9 -15.6 0.76"]}, "run_times": ["r²SCAN ground state, with core levels and field gradients, in VASP, 2 runs (168 to 169 atoms): 955 to 1,333 s each on 16 vCPUs (AMD EPYC).", "LAK ground state, with core levels and field gradients, in VASP (169 atoms): 745 s on 16 vCPUs (Intel Xeon).", "HSE06 ground state, with core levels and field gradients, in VASP (169 atoms): 4,115 s on 16 vCPUs (AMD EPYC)."]}